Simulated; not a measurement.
{"formula": "BaMnFeF7", "space_group": "C2/c", "property": "dielectric response", "method": {"name": "r²SCAN+U (U = 1.7 eV on Mn and 2.5 eV on Fe) finite displacements for the vibrations and the Born charges, by forces and Berry phases, and HSE06 perturbation theory for the electronic permittivity, at 0 K, in its magnetic order", "program": "dft", "known_error": "In our tests of this method on magnetic insulators in which HSE06 gave a value, most of them with a U, the electronic permittivity was typically 5% from the measured one (12 crystals, whose mean errors reached 10%), and the static one typically 7% (15, many measured at room temperature, whose mean errors reached 21%)."}, "notes": ["Perturbation theory here doesn't take r²SCAN with spin, so the electronic permittivity is HSE06's, on the same structure.", "The indices and the reflectance, at normal incidence, hold well below the gap and above the vibrations, and the polarisability is by Clausius and Mossotti's relation. A single permittivity is a mean over directions, and the single index and the reflectance follow from the mean electronic permittivity. The principal indices are listed lowest first, and the birefringence is their spread.", "Tensors have x along a and y in the plane of a and b, and a Born tensor is that of the atom at its site's listed position, with a row for each direction of the field. An element's sites are numbered in the structure's order.", "The listed frequencies are harmonic, at Γ and transverse, with each degenerate set given once. Stability away from Γ wasn't calculated.", "The remaining notes are on the crystal's structure and ground state.", "In our tests on five chlorides and bromides, the gap in r²SCAN with a U was up to 1.5 eV too narrow. We have tested no fluoride, whose gap may be several eV too narrow.", "r²SCAN+U can choose the wrong magnetic order, or give one to a crystal that really has none."], "caution": "Some of these results are doubtful; see the notes after them.", "values": {"static_permittivity": null, "electronic_permittivity": 2.5, "ionic_permittivity": null, "refractive_index": 1.58, "principal_refractive_indices": [1.569, 1.583, 1.594], "birefringence": 0.025, "reflectance_below_the_gap": 0.051, "electronic_polarisability_Å3_per_formula_unit": 10.8, "static_permittivity_tensor": null, "electronic_permittivity_tensor": [[2.46, 0, -0.01], [0, 2.54, 0], [-0.01, 0, 2.51]], "born_charges_e": [{"site": "Ba", "mean": 2.71, "tensor": [[2.86, -0.04, -0.01], [-0.06, 2.62, -0.06], [0.01, 0.05, 2.64]]}, {"site": "Mn1", "mean": 2.39, "tensor": [[2.26, 0.02, -0.02], [0.16, 2.46, 0.06], [-0.06, 0.18, 2.45]]}, {"site": "Mn2", "mean": 2.44, "tensor": [[2.06, 0, -0.01], [0, 2.6, 0], [0.1, 0, 2.67]]}, {"site": "Fe", "mean": 3.31, "tensor": [[3.21, -0.03, 0.03], [-0.07, 3.32, -0.02], [0.04, 0.01, 3.39]]}, {"site": "F1", "mean": -1.19, "tensor": [[-1.54, 0.16, -0.15], [0.18, -1.07, 0.23], [-0.22, 0.27, -0.96]]}, {"site": "F2", "mean": -1.21, "tensor": [[-1.06, -0.26, 0.03], [-0.25, -1.07, 0.05], [-0.01, 0.03, -1.5]]}, {"site": "F3", "mean": -1.17, "tensor": [[-0.92, -0.33, 0.12], [-0.34, -1.18, 0.31], [0.09, 0.23, -1.4]]}, {"site": "F4", "mean": -1.17, "tensor": [[-0.93, -0.12, -0.04], [-0.11, -1.38, -0.4], [-0.05, -0.44, -1.19]]}, {"site": "F5", "mean": -1.23, "tensor": [[-1.14, -0.04, 0.07], [-0.1, -1.39, 0.38], [0.1, 0.29, -1.17]]}, {"site": "F6", "mean": -1.26, "tensor": [[-1.12, 0.2, 0.16], [0.18, -1.16, -0.13], [0.15, -0.12, -1.5]]}, {"site": "F7", "mean": -1.21, "tensor": [[-1.53, 0.22, -0.21], [0.15, -1.22, -0.03], [-0.14, -0.01, -0.88]]}], "infrared_active_frequencies_cm-1": [30, 43, 64, 72, 75, 80, 89, 93, 101, 103, 114, 115, 122, 136, 136, 137, 143, 152, 154, 161, 167, 178, 178, 181, 190, 197, 211, 216, 221, 225, 232, 234, 247, 262, 263, 270, 273, 284, 286, 300, 308, 309, 337, 338, 347, 353, 369, 379, 391, 393, 404, 413, 453, 458, 480, 487, 489, 524, 524, 544], "permittivity_that_each_adds": null, "other_optical_frequencies_cm-1": [51, 54, 57, 59, 72, 75, 80, 93, 94, 104, 104, 119, 121, 134, 137, 144, 145, 155, 159, 161, 170, 175, 182, 194, 204, 209, 215, 216, 223, 253, 258, 263, 266, 273, 282, 290, 297, 305, 308, 312, 316, 332, 339, 354, 355, 365, 395, 395, 412, 455, 456, 488, 495, 519, 521, 526, 541], "highest_polar_longitudinal_frequency_cm-1": 562}, "structure": {"cell": {"a": 13.796, "b": 5.317, "c": 14.74, "beta": 90.86}, "sites": [["Ba", "8f", 0.1905, 0.4537, 0.121], ["Mn", "4a", 0, 0, 0], ["Mn", "4e", 0, 0.9577, 0.25], ["Fe", "8f", 0.1184, 0.5001, 0.3742], ["F", "8f", 0.008, 0.3785, 0.6607], ["F", "8f", 0.0539, 0.0952, 0.1279], ["F", "8f", 0.0803, 0.3288, 0.4837], ["F", "8f", 0.1201, 0.2123, 0.2957], ["F", "8f", 0.1286, 0.1956, 0.9533], ["F", "8f", 0.1682, 0.2887, 0.7767], ["F", "8f", 0.25, 0.0612, 0.5869]], "relaxed_in": "r²SCAN+U (U = 1.7 eV on Mn and 2.5 eV on Fe)", "starting_structure": "a measured one from the Crystallography Open Database"}, "ground_state": {"method": "r²SCAN+U", "program": "dft", "energy_above_hull_meV_per_atom": 0, "magnetic_order": "ferrimagnetic"}, "notes_on_the_results": {"notes": ["The static permittivity is too unsure to count as a result. It rests on a polar vibration so soft, at 30 cm⁻¹, that a small error in the forces would change it by more than a fifth. As calculated, the static permittivity would be 11.1 along b, and from 10.9 to 22.8 in the plane of a and c, with a mean of 14.9. The polar vibrations' mean frequency, weighted by what each adds and taken over inverse squares, is only roughly 48 cm⁻¹.", "The lowest optical vibration's kinetic energy is 57% F, 18% Ba, 13% Mn and 12% Fe, and the highest one's 67% F and 29% Fe.", "The structure's symmetry forbids piezoelectricity.", "For comparison, the crystal was relaxed again and calculated wholly in PBEsol, with a U of 3.5 eV on Fe and 3.9 eV on Mn. Its volume there is 0.6% smaller. Its gap on the k-mesh is then 1.78 eV. That gives a mean electronic permittivity of 2.84 and no firm static one, with the lowest vibration at 26 cm⁻¹. That relaxation, and any run in PBEsol with phonons or Berry phases, count in this record's times, but not in its values."]}, "run_times": {"this_property": ["r²SCAN+U finite-difference Γ-point phonons with their ground state (40 atoms, 30 k-points, spin-polarised): 49 min on 16 vCPUs (Intel Xeon).", "r²SCAN+U single point with Berry-phase polarisation, 61 runs (40 atoms, 72 k-points, spin-polarised): 53 s to 6.4 min each on 16 vCPUs, summing to 2.2 h.", "HSE06 single point (40 atoms, 12 k-points, spin-polarised): 2.4 min on 16 vCPUs (Intel Xeon).", "HSE06 DFPT permittivity and Born charges with their ground state (40 atoms, 12 k-points, further k-points of its own for the field's response, spin-polarised): 8.5 min on 32 vCPUs (AMD EPYC).", "PBEsol+U single point, 2 runs (40 atoms, spin-polarised): 25 s (24 k-points) and 51 s (80 k-points) on 16 vCPUs (Intel Xeon).", "PBEsol+U relaxation (40 atoms, 24 k-points, spin-polarised, 5 steps): 38 s on 16 vCPUs (Intel Xeon).", "PBEsol+U single point with band energies, 2 runs (40 atoms, 80 k-points, spin-polarised): 88 s (bands at 22 k-points) and 1.9 min (bands at 37 k-points) on 16 vCPUs (Intel Xeon).", "PBEsol+U DFPT Γ-point phonons, permittivity and Born charges with their ground state (40 atoms, 30 k-points, further k-points of its own for the field's response, spin-polarised): 8.5 min on 16 vCPUs (Intel Xeon).", "Together these used 57 vCPU-hours."]}}